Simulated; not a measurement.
{"formula": "Nb2Rh2Pd", "space_group": "C2/m", "property": "optical response and colour of a metal", "method": {"name": "r²SCAN", "program": "dft", "known_error": "In our tests on 21 metals, its reflectance near 633 nm missed the measured one by 4 percentage points in the median, but by 19 to 28 in copper, TiN and AuAl₂, and in an earlier test by 38 in VN."}, "notes": ["The spectrum is that of independent particles, without local fields or spin–orbit coupling. The free electrons' damping isn't calculated, but taken as 0.1 eV. The transitions between bands are smeared by 0.1 eV, and their lifetimes, which would smooth peaks and dips, are left out.", "A reflectance is a flat surface's at normal incidence, and the colour is that of its mirror reflection in daylight. They and ε are means over polarisations. The film is free-standing and has that mean ε, and the sunlight is AM1.5G. The sphere is far smaller than the wavelength, and a value for a range is a mean over photon energy. The dip is the lowest clear local minimum from 390 to 750 nm, and its place is only rough.", "The lowest plasmon is taken as the first energy at which ε₁ rises through zero with an ε₂ under 2, or under 5 if that zero is sharp. The strongest peak of energy loss can lie far higher. Over 8 eV ε₁ often grazes zero, so the plasmon can be many eV wide, and another zero could have counted. Its energy hasn't been tested against measurement."], "values": {"unscreened_plasma_energy_of_free_electrons_eV": 4.58, "least_unscreened_plasma_energy_over_polarisations_eV": 4.32, "polarisation_of_plasmon_and_onset": "in the direction in which the crystal conducts best", "lowest_plasmon_eV": 11.16, "interband_onset_eV": null, "reflectance_percent": {"450 nm": 59, "550 nm": 60, "633 nm": 60, "650 nm": 60}, "permittivity_at_633_nm": {"ε1": 0.22, "ε2": 32}, "dip_in_reflectance": {"wavelength_nm": 500, "reflectance_percent": 59}, "interband_ε2": {"0.5 eV": 101, "0.75 eV": 81, "1 eV": 54, "1.25 eV": 45, "1.5 eV": 37, "2 eV": 32, "3 eV": 25, "5 eV": 10}, "colour_CIELAB": {"L*": 82, "a*": 0, "b*": 1, "C*": 1}, "sunlight_absorbed_by_an_opaque_piece_percent": 35, "daylight_through_a_10_nm_film_percent": 15, "width_of_hyperbolic_range_eV": 0.0, "absorption_of_a_small_sphere_in_water_um2_per_um3": {"400 to 700 nm": 9.2, "700 to 1350 nm": 3.8}, "mean_interband_ε2_from_800_to_2500_nm": 61}, "structure": {"cell": {"a": 8.615, "b": 4.013, "c": 6.2, "beta": 133.5}, "sites": [["Nb", "4i", 0.4253, 0, 0.6376], ["Rh", "4i", 0.201, 0, 0.7895], ["Pd", "2a", 0, 0, 0]], "relaxed_in": "r²SCAN", "starting_structure": "a calculated one from the Alexandria database"}, "ground_state": {"method": "r²SCAN", "program": "dft", "energy_above_hull_meV_per_atom": 77, "magnetic_order": "none"}, "notes_on_the_results": {"notes": ["The free electrons' plasma energy is 4.58 eV (4.9 at 22° from c, 4.5 along b and 4.3 at 65° from a). The plasmon is given for light polarised in the direction in which the crystal conducts best. With the transitions between bands, the lowest plasmon lies at 11.16 eV, where that polarisation's ε₁ rises through zero and ε₂, with the free electrons' part, is 1.7.", "For light polarised in the direction in which the crystal conducts best, the ε₂ of the transitions between bands is already over 1 at 0.3 eV, the lowest energy that is looked at, so no onset is given. A clear window, in which it stays under 1 just above the plasmon, is looked for only where the plasmon lies under 5 eV.", "At 633 nm, by axis, ε is −10 + 40i at 4° from a, 2.8 + 33i along b and 8.0 + 23i nearly perpendicular to the ab plane. Depending on the polarisation, the reflectance runs from 52 to 68%, a contrast of 16 points.", "The absorption of a small sphere of it in water has no strong, clear peak between 0.5 and 5 eV, but rises to 45 μm² per μm³ by 5 eV. The sphere's plasmon needs ε₁ near −3.5 and a small ε₂.", "From 1.44 eV to 3.15 eV, ε₁ is negative for one polarisation and positive for another, and that is the widest of several such stretches. But to count as hyperbolic it has to be larger in size than ε₂ in both, and no such range is 0.05 eV wide. Within that stretch it comes nearest at 2.40 eV, where ε is −14 + 27i at 5° from a and 9.5 + 24i nearly perpendicular to the ab plane."]}, "run_times": {"this_property": ["r²SCAN single point with independent-particle optics (5 atoms, 768 k-points, 384-point k-mesh for the optics, 90 bands, k·p interpolation between the k-points): 1.8 min on 4 vCPUs (Intel Xeon)."]}}